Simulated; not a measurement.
{"formula": "CoMn2Ti2S8", "space_group": "C2/m", "property": "magnetocrystalline anisotropy and orbital moments", "method": {"name": "r²SCAN with spin–orbit coupling, in the projected form, by second variation, summed by tetrahedra, without the spins' canting", "program": "dft", "known_error": "On 20 ferromagnetic metals in our tests, given their measured structures and orders, it had the measured easy direction for 16 and the anisotropy constant within a factor of two for 10, but another order can reverse its sign. r²SCAN has no unique form for spins that can tilt. On 60 random magnets with small cells, in the DFT code but with smearing, older PAW data and coarser k-meshes, the spin–orbit part in its multicollinear form, which we trust less, differed from the projected form's by a median of 21%, and had the other sign for 6."}, "notes": ["The anisotropy field is 2K/M, the magnetic hardness is √(K/μ₀M²), and the bound on the energy product is for a coercivity as large as that field.", "The anisotropy is for 0 K, and includes the dipolar energy. We haven't tested the orbital moments against measurements.", "An element's sites are numbered as they come in the structure.", "The remaining notes are on the crystal's structure and ground state.", "Without a U, r²SCAN can turn an insulating sulfide or selenide with moments into a metal, as r²SCAN did GaV₄S₈ in our tests, though most such metals had no gap in HSE06 either.", "r²SCAN can give a metal moments that are too large, or that the real one lacks, and can choose the wrong order."], "values": {"anisotropy_constant_MJ_per_m3": 0.0082, "anisotropy_energy_meV_per_magnetic_atom": 0.0039, "easy_axis": "[−0.39 0 1]", "hard_axis": "[0.81 0 1]", "direction_is_clear_of_the_k_point_error": true, "anisotropy_field_T": 0.045, "magnetic_hardness_parameter": 0.22, "bound_on_the_energy_product_kJ_per_m3": 15, "spin_magnetisation_T": 0.46, "orbital_moments_μB": {"spins along [−0.39 0 1]": {"Co": 0.063, "Mn": 0.004}, "spins along b": {"Co": 0.06, "Mn": 0.004}}}, "structure": {"cell": {"a": 11.128, "b": 6.912, "c": 8.027, "beta": 132.24}, "sites": [["Co", "2a", 0, 0, 0], ["Mn", "4h", 0, 0.2607, 0.5], ["Ti", "4i", 0.2623, 0, 0.0162], ["S", "4i", 0.0261, 0, 0.3254], ["S", "4i", 0.4578, 0, 0.6681], ["S", "8j", 0.2067, 0.2447, 0.17]], "relaxed_in": "r²SCAN", "starting_structure": "a calculated one, made by putting other elements into a structure from the Materials Project or the Crystallography Open Database and relaxing it with the learned potential PET-OMat"}, "ground_state": {"method": "r²SCAN", "program": "dft", "energy_above_hull_meV_per_atom": 60, "magnetic_order": "ferromagnetic"}, "notes_on_the_results": {"notes": ["Spin–orbit coupling is added to the collinear state by second variation. In r²SCAN the spin moments within atomic spheres are Co 1.55, Mn 3.50, Ti 0.12, S1 −0.05, S2 −0.04, S3 −0.03 μB. The magnetic atoms are taken to be those of Co and Mn.", "The easiest direction is [−0.39 0 1]. Spins along b cost 0.0039 meV per magnetic atom more, and along [0.81 0 1], the hardest, 0.0387. The barrier between the first two is K = 0.0082 MJ/m³, to within about 0.0011 from the k-points and how they are summed.", "In meV per magnetic atom, the energy along b less that along [−0.39 0 1] is made of +0.0276 from spin–orbit coupling in second variation with smearing, −0.0010 from removing the smearing and −0.0227 from the dipolar fields between the atoms (without a sample's shape). Half the change in each element's spin–orbit energy is Co +0.0274, Mn +0.0077, Ti −0.0012, S −0.0064. That splits what two elements cause together equally between them, and would add up to the first part if second order were exact.", "Orbital moments are means over a site's atoms, projected on orthogonalised (Löwdin) atomic orbitals, in second variation, and positive where parallel to the atom's spin.", "The dipolar part is summed over the spin density of the run without spin–orbit coupling. It leaves out each atom's field on itself, taking an atom to be all the points that lie nearest to it. With touching spheres as the atoms, it would be −0.0222 meV per magnetic atom, in place of −0.0227.", "In its projected form, r²SCAN sees the spin density only along the direction that is being tested, so a tilt of the spins away from that direction has no exchange field. Symmetry lets the spins cant when they lie along some of these directions. The projected form leaves out the energy of that canting, which can exceed the whole anisotropy, and reverse its sign.", "The finest k-mesh has 1,440 points. The directions' energies are summed on it by tetrahedra, which have no smearing but converge more slowly with the k-mesh. The density, the spin and orbital moments and the elements' shares have a Gaussian smearing of 0.1 eV. The PAW data and the cutoff, of 561 eV, are the defaults of the DFT code."]}, "run_times": {"this_property": ["r²SCAN single point (13 atoms, 180 k-points, spin-polarised): 60 s on 4 vCPUs (Intel Xeon).", "NumPy and SciPy, dipolar sum over the spin density: 10 s on 4 vCPUs (Intel Xeon).", "r²SCAN single point with force-theorem magnetic anisotropy, continued from the converged state (13 atoms, 180 k-points, 1,440-point k-mesh for the non-self-consistent bands, spin-polarised): 8.6 min on 4 vCPUs (Intel Xeon).", "Together these used 39 vCPU-minutes."]}}